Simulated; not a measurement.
{"formula": "AuTeI", "space_group": "P2_1/c", "property": "electronic permittivity and Born charges", "method": {"name": "HSE06 perturbation theory, with the ions held, on the structure from r²SCAN+rVV10", "program": "dft", "known_error": "In our tests of HSE06 on 19 crystals without moments, the electronic permittivity was typically 2% from the measured one, and at worst 35% too low."}, "notes": ["Those differ slightly, which adds to the error of any difference between the runs, and can by itself fail a check.", "The structure's stability wasn't tested in HSE06.", "The values leave out spin–orbit coupling.", "The remaining notes are on the crystal's structure and ground state.", "With spin–orbit coupling a gap in r²SCAN+rVV10 is usually too narrow, so it needn't be nearer the real one than the gap without."], "caution": "Some of these results are doubtful; see the notes after them.", "values": {"electronic_permittivity": null, "refractive_index": null, "principal_refractive_indices": null, "birefringence": null, "reflectance_below_the_gap": null, "electronic_polarisability_Å3_per_formula_unit": null, "electronic_permittivity_tensor": null, "born_charges_e": null}, "structure": {"cell": {"a": 7.282, "b": 7.672, "c": 7.309, "beta": 105.5}, "sites": [["Au", "4e", 0.0312, 0.1372, 0.2663], ["Te", "4e", 0.1764, 0.634, 0.9862], ["I", "4e", 0.3214, 0.0899, 0.1063]], "relaxed_in": "r²SCAN+rVV10", "starting_structure": "a measured one from the Crystallography Open Database"}, "ground_state": {"method": "r²SCAN+rVV10", "program": "dft", "energy_above_hull_meV_per_atom": 0, "magnetic_order": "none"}, "notes_on_the_results": {"notes": ["The numbers that follow are only as calculated, and are too unsure to count as results. The response to a field didn't converge with the k-points of our usual mesh, and no finer one was run.", "Electronic permittivity ε∞, with the ions held: 11.39 along b, and from 6.17 to 12.88 in the plane of a and c, with a mean of 10.15. Well below the gap and above the vibrations, the mean gives a refractive index of 3.185, and the birefringence is 1.104. Light that passes straight through the layers has indices of 3.375 and 3.460, which differ by 0.085.", "Born charges in e, as means over directions: Au +0.62 (principal values +0.44, +0.48 and +0.95), Te +1.04 (principal values −0.53, +1.16 and +2.48), I −1.66 (principal values −2.60, −1.80 and −0.58).", "Where the gap without exact exchange is narrow or closed, as it is here, HSE06's electronic permittivity can be far off.", "The remaining notes are on the crystal's structure and ground state.", "In our tests on compounds of Rh, Ir, Pd, Pt or Au with oxygen or a halogen, so narrow a gap in r²SCAN+rVV10 was typically 45 to 65% narrower than HSE06's, which may itself be too wide."]}, "run_times": {"this_property": ["HSE06 single point (12 atoms, 3×3×3 k-mesh): 45 s on 16 vCPUs (Intel Xeon).", "HSE06 DFPT permittivity and Born charges with their ground state (12 atoms, 3×3×3 k-mesh): 18 min on 32 vCPUs (Intel Xeon).", "r²SCAN DFPT permittivity and Born charges with their ground state (12 atoms, 3×3×3 k-mesh): 3.1 min on 16 vCPUs (Intel Xeon).", "r²SCAN DFPT permittivity and Born charges with their ground state (12 atoms, 60 k-points, further k-points of its own for the field's response): 2.4 min on 16 vCPUs (Intel Xeon).", "Together these used 11 vCPU-hours."]}}